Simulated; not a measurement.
{"formula": "ScFe4Ge2", "space_group": "P4_2/mnm", "property": "altermagnetism and spin splitting", "method": {"name": "r²SCAN", "program": "dft", "known_error": "Its classing of a given order agreed with a second analysis for all 137 antiferromagnets in our tests, so it is as sure as the calculated order and structure."}, "notes": ["The remaining notes are on the crystal's structure and ground state.", "r²SCAN puts the magnetic metals Cr, Fe and Co too low in energy beside many of their compounds, so one that has been made can seem unstable, most of all where that element is among its competing phases.", "r²SCAN can give a metal moments that are too large, or that the real one lacks, and can choose the wrong order."], "caution": "The crystal's structure or ground state is in some doubt; see the notes after the results.", "structure": {"cell": {"a": 7.052, "c": 3.997}, "sites": [["Sc", "2a", 0, 0, 0], ["Fe", "8i", 0.1407, 0.6006, 0], ["Ge", "4f", 0.29, 0.29, 0]], "relaxed_in": "r²SCAN", "starting_structure": "a calculated one, made by putting other elements into a structure from the Materials Project or the Crystallography Open Database and relaxing it with the learned potential PET-OMat"}, "values": {"is_altermagnet": false, "largest_spin_moment_within_a_sphere_μB": 2.6, "best_other_order_less_best_altermagnet_meV_per_magnetic_atom": -95}, "ground_state": {"method": "r²SCAN", "program": "dft", "energy_above_hull_meV_per_atom": 74, "magnetic_order": "antiferromagnetic"}, "notes_on_the_results": {"notes": ["In the calculated order, spins are parallel out to 2.58 Å, and opposed in half of the Fe–Fe pairs at 2.64 Å. The real crystal's pattern can be another.", "It isn't an altermagnet, since a translation takes one spin's atoms to the other's, which makes the two spins' bands the same at every k-point. Of the orders that were searched, the best altermagnet lies 95 meV per Fe higher. That compares the best order of each sort on the structure and k-points of the search's rougher runs, and so leaves out what each gains by relaxing.", "The remaining notes are on the crystal's structure and ground state.", "In its magnetic order, a distortion shifts atoms by up to 0.03 Å, which is averaged out in the structure that is given."]}}